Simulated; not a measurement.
{"formula": "NbCuZnGa", "space_group": "Pmmm", "property": "electric field gradients and quadrupole couplings", "method": {"name": "r²SCAN", "program": "dft", "known_error": "In our tests on 74 crystals, 83 quadrupole couplings of various elements lay typically 10% from the measured ones, and within 25% four times in five, though small ones can be far off."}, "notes": ["The gradients are for atoms at rest. Vzz is the tensor's principal value of largest size. A coupling is the size of eQVzz/h, for the isotope's tabulated quadrupole moment Q (Stone, IAEA, INDC(NDS)-0833, 2021)."], "caution": "Some of these results are doubtful; see the notes after them.", "structure": {"cell": {"a": 3.784, "b": 3.839, "c": 3.999}, "sites": [["Nb", "1a", 0, 0, 0], ["Cu", "1g", 0, 0.5, 0.5], ["Zn", "1d", 0.5, 0, 0.5], ["Ga", "1f", 0.5, 0.5, 0]], "relaxed_in": "r²SCAN", "starting_structure": "a calculated one from the Alexandria database"}, "values": {"sites": {"Nb": {"Vzz_1e21_V_per_m2": 1.49, "asymmetry": 0.17, "isotope": "93Nb", "quadrupole_coupling_size_MHz": 11.5, "highest_NQR_line_MHz": 1.92}, "Cu": {"Vzz_1e21_V_per_m2": 4.3, "asymmetry": 0.11, "Vzz_axis": "along a", "isotope": "63Cu", "quadrupole_coupling_size_MHz": 22.9, "highest_NQR_line_MHz": 11.5}, "Zn": {"Vzz_1e21_V_per_m2": 5.71, "asymmetry": 0.43, "isotope": "67Zn", "quadrupole_coupling_size_MHz": 16.8, "highest_NQR_line_MHz": 4.88}, "Ga": {"Vzz_1e21_V_per_m2": 10.3, "asymmetry": 0.13, "isotope": "69Ga", "quadrupole_coupling_size_MHz": 42.4, "highest_NQR_line_MHz": 21.3}}}, "ground_state": {"method": "r²SCAN", "program": "dft", "energy_above_hull_meV_per_atom": 53, "magnetic_order": "none"}, "notes_on_the_results": {"notes": ["By Löwdin's projections, Cu's d orbitals hold 9.70 electrons, and dxy + dx²−y² − (dxz + dyz)/2 − dz² is −0.04, with z along the axis of Vzz. These counts move charge from anions to cations, so they compare only between sites with like neighbours, and to about 0.03 electron. A positive imbalance makes Vzz more positive, but uneven p orbitals, which aren't counted, often outweigh it.", "At Nb, Zn and Ga, a coarser mesh of k-points may change the gradient by up to a quarter, or by 0.04 × 10²¹ V/m² where it is small."]}, "run_times": {"this_property": ["r²SCAN single point with electric field gradients, 2 runs (4 atoms): 17 s (6,720 k-points) and 31 s (16,800 k-points) on 16 vCPUs (AMD EPYC).", "r²SCAN single point (4 atoms, 3,718 k-points): 42 s on 4 vCPUs (AMD EPYC).", "Together these used 16 vCPU-minutes."]}}